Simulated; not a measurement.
{"formula": "La3Pd4Zn7", "space_group": "C2/m", "property": "orbital make-up of the electronic states", "method": {"name": "r²SCAN, with Löwdin's projections of the states", "program": "our DFT code", "known_error": "In our tests on 61 crystals, our DFT code and VASP agreed within 0.05 eV on a centre and 1 point on a share nine times in ten, but another choice of orbitals often changes a share by 10 to 60% of itself, and typically moves a centre by 0.1 eV, or by 0.3 for an early metal's d and 0.7 for a metal's p."}, "notes": ["Our DFT code projects the states on free atoms' orbitals, made orthogonal by Löwdin's method, and our own script averages over energy, so counts and shares are approximate.", "A shell's centre is the mean energy of the middle 80% of its filled states, over all its element's atoms, and its marks are the means around their 10% and 90% points. Its count includes its share of the bonds, so a formally empty shell has one too.", "In our tests against measurement (in arXiv:1505.05245 and arXiv:2007.11150), r²SCAN put the d states of Zn and Cd 1.6 to 3.2 eV too high.", "Energies are from the Fermi level, and states are counted down to −12 eV, or −17 for La 5d and Zn 3d. A shell may have gaps between its marks, so its centre is a mean and needn't be a level. Weight in a distant band can pull a mark far out, and the centre too.", "Densities of states are of both spins, and are converged to about 5%, except beside narrow peaks and in dips. Those at the Fermi level are averaged over about 0.1 eV, so beside a steep edge they take in its tail.", "The d shell of La is wide enough to take in part of the neighbours' states, so its weight in the filled states and at the Fermi level can be too high.", "The f shell of La is empty in the free atom, so its count is mixed in from other states, and its weight in the filled states and at the Fermi level depends much on the projection."], "caution": "Some of these results are doubtful; see the notes after them.", "structure": {"cell": {"a": 15.576, "b": 4.424, "c": 9.349, "beta": 123.7}, "sites": [["La", "2a", 0, 0, 0], ["La", "4i", 0.3016, 0, 0.3008], ["Pd", "4i", 0.1132, 0, 0.8335], ["Pd", "4i", 0.3343, 0, 0.7054], ["Zn", "2c", 0, 0, 0.5], ["Zn", "4i", 0.1316, 0, 0.4113], ["Zn", "4i", 0.3241, 0, 0.9821], ["Zn", "4i", 0.4972, 0, 0.7017]], "relaxed_in": "r²SCAN", "starting_structure": "a calculated one from the Alexandria database"}, "values": {"filled_shells": {"La 5d": {"electrons_per_atom": 2.6, "centre_eV": -2.41, "lower_mark_eV": -5.8, "upper_mark_eV": -0.3}, "La 4f": {"electrons_per_atom": 0.2, "centre_eV": -1.88, "lower_mark_eV": -4.8, "upper_mark_eV": -0.2}, "Pd 4d": {"electrons_per_atom": 9.4, "centre_eV": -3.27, "lower_mark_eV": -4.5, "upper_mark_eV": -2.3}, "Zn 3d": {"electrons_per_atom": 10.0, "centre_eV": -7.38, "lower_mark_eV": -7.7, "upper_mark_eV": -7.0}}, "states_at_the_fermi_level_per_eV_per_atom": 0.52, "mean_states_per_eV_per_atom_in_ranges_from_the_fermi_level": {"−1.5 to 0 eV": 0.42, "−0.3 to 0 eV": 0.5, "0 to 0.3 eV": 0.53, "0 to 1.5 eV": 0.53}, "shares_at_the_fermi_level_percent": {"La 5d": 40, "Pd 4d": 8, "La 4f": 5, "Zn 3d": 1, "the rest": 47}, "states_at_the_fermi_level_per_eV_per_atom_of_its_element": {"La 5d": 0.98, "La 4f": 0.12, "Pd 4d": 0.14, "Zn 3d": 0.008}}, "ground_state": {"method": "r²SCAN", "program": "our DFT code", "energy_above_hull_meV_per_atom": 19, "magnetic_order": "none"}, "notes_on_the_results": {"notes": ["Within 1.5 eV of the Fermi level the density of states, per eV and atom and averaged over about 0.1 eV, is highest (0.61) at the upper end of that range. Within 1.5 eV of the Fermi level it is lowest (0.36) at −0.90 eV.", "The rest of the states lies in shells that aren't named, such as most elements' outer s, or in no orbital, as between the atoms. At the Fermi level it is so large that the named shells are a poor description. Most metals' empty p shells aren't projected on, so their neighbours' counts and shares take in part of that weight."]}, "run_times": {"this_property": ["Our DFT code, r²SCAN single point with density of states (14 atoms, 9×9×9 k-mesh, 17×17×17 k-mesh for the density of states): 3.9 min on 16 vCPUs (AMD EPYC)."]}}